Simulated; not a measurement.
{"formula": "Na3MnNp2Se6", "space_group": "C2/m", "property": "Mössbauer parameters", "of": {"nucleus": "237Np"}, "method": {"name": "r²SCAN+rVV10", "program": "dft", "known_error": "In our tests its isomer shifts missed 6 measured ones by 6 mm/s on average, of a range of 92."}, "notes": ["The parameters are for atoms at rest. They are calculated with harder PAW data than usual. Velocities are for the γ ray of 59.54 keV. The coupling is eQVzz, for the ground level's tabulated quadrupole moment Q of +3886 mb (Stone, IAEA, INDC(NDS)-0833, 2021).", "The isomer shift is against NpAl₂, from the density at the nucleus by a straight line that is fitted to the measured shifts of 6 sites. So few sites, of which only one is in a metal, make the known error itself unsure. The one of Np(VI) was missed by 16 mm/s when it was left out of the fit. We haven't compared this nucleus's calculated couplings with measured ones.", "Spin–orbit coupling is left out, which can move the gradients at and beside Np. In our tests it moved some heavy elements' by next to nothing, and Bi's in Bi₂Se₃ by over half.", "The gradients are those of the magnetic state, whose order, uneven filling of the orbitals or slight distortion can give a site a gradient or an asymmetry that the structure's symmetry forbids.", "A range runs over a site's atoms, which the magnetic state makes differ.", "The remaining notes are on the crystal's structure and ground state.", "A partly filled 5f shell has several states in r²SCAN, and a calculation can end in one that is up to 0.1 eV per atom above the lowest, with another gap and another ranking of the magnetic orders.", "The ground state's moments on neptunium are the spins alone, without the orbital moments that spin–orbit coupling brings. The real moments on neptunium, and their order, may be quite different, or they may vanish.", "r²SCAN puts the filled 5f levels of neptunium too high and the empty ones too low, so the real gap may be much wider than r²SCAN's.", "r²SCAN+rVV10 can choose the wrong magnetic order, or give one to a crystal that really has none."], "caution": "The crystal's structure or ground state is in some doubt; see the notes after the results.", "values": {"sites": {"Np": {"isomer_shift_mm_per_s": {"from": 8, "to": 13}, "quadrupole_coupling_mm_per_s": null}}}, "structure": {"cell": {"a": 7.095, "b": 12.293, "c": 7.24, "beta": 109.08}, "sites": [["Na", "2a", 0, 0, 0], ["Na", "4g", 0, 0.3327, 0], ["Mn", "2d", 0, 0.5, 0.5], ["Np", "4h", 0, 0.1666, 0.5], ["Se", "4i", 0.2532, 0, 0.7297], ["Se", "8j", 0.2387, 0.3381, 0.7303]], "relaxed_in": "r²SCAN+rVV10", "starting_structure": "a calculated one from the Alexandria database"}, "ground_state": {"method": "r²SCAN+rVV10", "program": "dft", "energy_above_hull_meV_per_atom": 9, "magnetic_order": "ferromagnetic", "kind_of_order_is_decided_in_this_method": false}, "notes_on_the_results": {"notes": ["At Np the calculation gives a quadrupole coupling eQVzz of +24.04 to +27.01 mm/s, from Vzz = +12.3 to +13.8 and η = 0.02 to 0.04, with Vzz in 10²¹ V/m².", "No quadrupole coupling is given as a value, since the f shell may be partly filled, and this calculation can't be relied on for which of its orbitals are filled.", "No hyperfine field is given, since at Np it usually comes mostly from the 5f electrons' orbital moment, which needs spin–orbit coupling.", "The remaining notes are on the crystal's structure and ground state.", "The magnetic order is undecided, since the lowest states are too close to rank with confidence.", "The gap depends on the order: in r²SCAN+rVV10 and on the same k-points, another state, with a net moment of 2.0 μB per formula unit, has a gap that is 0.07 eV narrower.", "A distortion to a lower symmetry shifts atoms by up to 0.04 Å, which is averaged out in the structure that is given."]}, "run_times": {"this_property": ["r²SCAN+rVV10 single point with electric field gradients (12 atoms, 180 k-points, spin-polarised, 800 eV cutoff): 11 min on 16 vCPUs (Intel Xeon)."]}}